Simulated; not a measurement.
{"formula": "CuTaO3", "space_group": "Pnma", "property": "infrared spectrum", "method": {"name": "r²SCAN, from the harmonic vibrations at Γ and the Born charges", "program": "dft", "known_error": "In our tests of r²SCAN on 200 measured infrared and Raman lines of 41 crystals, half of the frequencies were within 1.6% and nine in ten within 7%, soft ones worst, but no intensity was compared with a measurement."}, "notes": ["By symmetry, the optical modes are 7Ag + 5B1g + 7B2g + 5B3g, seen in Raman spectra alone; 9B1u + 7B2u + 9B3u, seen in infrared spectra alone; and 8Au, seen in neither.", "Only a few kinds of bond are examined in naming a mode's motion, so it may also stretch others.", "The lines are at their harmonic, transverse frequencies, and a negative one is imaginary. Stability away from Γ wasn't calculated. Intensities are areas, averaged over directions and for a mole of the formula as it's written. A relative one has the largest as 100, and is null where symmetry forbids the line. Brackets give the direction of the field that is absorbed. Only the main shares of the kinetic energy are given.", "The values leave out spin–orbit coupling.", "The remaining notes are on the crystal's structure and ground state.", "r²SCAN binds monovalent Cu in oxides too weakly against divalent Cu and the metal, by about 0.1 eV for each Cu atom in our test against measurement. So it makes Cu₂O unstable against CuO and Cu, though the real one is stable.", "r²SCAN puts Cu's and Ag's filled d levels too high, so such a compound's gap is typically 0.8 to 1.5 eV too narrow, and can close.", "With spin–orbit coupling a gap in r²SCAN is usually too narrow, so it needn't be nearer the real one than the gap without."], "caution": "Some of these results are doubtful; see the notes after them.", "values": {"infrared_active_lines": 25, "strongest_line_cm-1": null, "as_calculated_for_the_unstable_structure": {"strongest_line_cm-1": 366, "its_intensity_km_per_mol": 1287, "total_intensity_km_per_mol": 8805, "highest_polar_longitudinal_frequency_cm-1": 714, "lines": [{"frequency_cm-1": -30, "symmetry": "Au", "relative_intensity": null, "raman_active": false, "kinetic_energy": "Ta 88%"}, {"frequency_cm-1": 25, "symmetry": "B2u (∥ b)", "relative_intensity": 8, "raman_active": false, "kinetic_energy": "Ta 51%, Cu 44%"}, {"frequency_cm-1": 37, "symmetry": "B2u (∥ b)", "relative_intensity": 0, "raman_active": false, "kinetic_energy": "Ta 89%"}, {"frequency_cm-1": 41, "symmetry": "Au", "relative_intensity": null, "raman_active": false, "kinetic_energy": "Ta 98%"}, {"frequency_cm-1": 57, "symmetry": "B1u (∥ c)", "relative_intensity": 42, "raman_active": false, "kinetic_energy": "Ta 47%, Cu 35%, O 17%"}, {"frequency_cm-1": 78, "symmetry": "B3u (∥ a)", "relative_intensity": 15, "raman_active": false, "kinetic_energy": "Cu 61%, Ta 36%"}, {"frequency_cm-1": 80, "symmetry": "Au", "relative_intensity": null, "raman_active": false, "kinetic_energy": "Cu 79%, Ta 17%"}, {"frequency_cm-1": 82, "symmetry": "B1u (∥ c)", "relative_intensity": 3, "raman_active": false, "kinetic_energy": "Cu 88%"}, {"frequency_cm-1": 85, "symmetry": "Ag", "relative_intensity": null, "raman_active": true, "kinetic_energy": "Cu 100%"}, {"frequency_cm-1": 87, "symmetry": "B3u (∥ a)", "relative_intensity": 33, "raman_active": false, "kinetic_energy": "Cu 52%, Ta 24%, O 24%"}, {"frequency_cm-1": 87, "symmetry": "B2g", "relative_intensity": null, "raman_active": true, "kinetic_energy": "Cu 99%"}, {"frequency_cm-1": 96, "symmetry": "B3g", "relative_intensity": null, "raman_active": true, "kinetic_energy": "Cu 98%"}, {"frequency_cm-1": 113, "symmetry": "B1g", "relative_intensity": null, "raman_active": true, "kinetic_energy": "Cu 97%"}, {"frequency_cm-1": 135, "symmetry": "Ag", "relative_intensity": null, "raman_active": true, "kinetic_energy": "Cu 54%, O 46%"}, {"frequency_cm-1": 140, "symmetry": "B2u (∥ b)", "relative_intensity": 90, "raman_active": false, "kinetic_energy": "O 79%"}, {"frequency_cm-1": 149, "symmetry": "B2g", "relative_intensity": null, "raman_active": true, "kinetic_energy": "Cu 86%"}, {"frequency_cm-1": 149, "symmetry": "B3u (∥ a)", "relative_intensity": 93, "raman_active": false, "kinetic_energy": "O 70%, Cu 22%"}, {"frequency_cm-1": 168, "symmetry": "Au", "relative_intensity": null, "raman_active": false, "kinetic_energy": "O 96%"}, {"frequency_cm-1": 190, "symmetry": "Ag", "relative_intensity": null, "raman_active": true, "kinetic_energy": "O 60%, Cu 40%"}, {"frequency_cm-1": 192, "symmetry": "B2u (∥ b)", "relative_intensity": 4, "raman_active": false, "kinetic_energy": "O 46%, Ta 38%, Cu 16%"}, {"frequency_cm-1": 197, "symmetry": "B1u (∥ c)", "relative_intensity": 42, "raman_active": false, "kinetic_energy": "O 80%, Cu 18%"}, {"frequency_cm-1": 209, "symmetry": "B1u (∥ c)", "relative_intensity": 0, "raman_active": false, "kinetic_energy": "Ta 72%, O 26%"}, {"frequency_cm-1": 210, "symmetry": "B3u (∥ a)", "relative_intensity": 0, "raman_active": false, "kinetic_energy": "Ta 54%, O 43%"}, {"frequency_cm-1": 211, "symmetry": "B2g", "relative_intensity": null, "raman_active": true, "kinetic_energy": "O 94%"}, {"frequency_cm-1": 213, "symmetry": "B1g", "relative_intensity": null, "raman_active": true, "kinetic_energy": "O 98%"}, {"frequency_cm-1": 230, "symmetry": "B3u (∥ a)", "relative_intensity": 4, "raman_active": false, "kinetic_energy": "Ta 40%, O 35%, Cu 26%"}, {"frequency_cm-1": 232, "symmetry": "Au", "relative_intensity": null, "raman_active": false, "kinetic_energy": "Ta 83%"}, {"frequency_cm-1": 239, "symmetry": "B1u (∥ c)", "relative_intensity": 2, "raman_active": false, "kinetic_energy": "Ta 71%, Cu 21%"}, {"frequency_cm-1": 252, "symmetry": "B3u (∥ a)", "relative_intensity": 18, "raman_active": false, "kinetic_energy": "Ta 59%, O 33%"}, {"frequency_cm-1": 266, "symmetry": "Ag", "relative_intensity": null, "raman_active": true, "kinetic_energy": "O 100%"}, {"frequency_cm-1": 281, "symmetry": "B2u (∥ b)", "relative_intensity": 51, "raman_active": false, "kinetic_energy": "O 53%, Ta 47%", "motion": "stretches Ta–O"}, {"frequency_cm-1": 304, "symmetry": "B3g", "relative_intensity": null, "raman_active": true, "kinetic_energy": "O 99%"}, {"frequency_cm-1": 307, "symmetry": "B1u (∥ c)", "relative_intensity": 1, "raman_active": false, "kinetic_energy": "O 76%, Ta 22%"}, {"frequency_cm-1": 350, "symmetry": "Au", "relative_intensity": null, "raman_active": false, "kinetic_energy": "O 88%", "motion": "stretches Cu–O"}, {"frequency_cm-1": 366, "symmetry": "B1u (∥ c)", "relative_intensity": 100, "raman_active": false, "kinetic_energy": "O 85%", "motion": "stretches Ta–O and Cu–O"}, {"frequency_cm-1": 377, "symmetry": "B2g", "relative_intensity": null, "raman_active": true, "kinetic_energy": "O 100%"}, {"frequency_cm-1": 381, "symmetry": "B1g", "relative_intensity": null, "raman_active": true, "kinetic_energy": "O 99%", "motion": "stretches Cu–O"}, {"frequency_cm-1": 410, "symmetry": "Ag", "relative_intensity": null, "raman_active": true, "kinetic_energy": "O 100%", "motion": "stretches Cu–O"}, {"frequency_cm-1": 422, "symmetry": "B1u (∥ c)", "relative_intensity": 0, "raman_active": false, "kinetic_energy": "O 93%", "motion": "stretches Cu–O"}, {"frequency_cm-1": 439, "symmetry": "B3u (∥ a)", "relative_intensity": 33, "raman_active": false, "kinetic_energy": "O 87%", "motion": "stretches Ta–O"}, {"frequency_cm-1": 446, "symmetry": "B3g", "relative_intensity": null, "raman_active": true, "kinetic_energy": "O 98%", "motion": "stretches Cu–O"}, {"frequency_cm-1": 457, "symmetry": "B3u (∥ a)", "relative_intensity": 0, "raman_active": false, "kinetic_energy": "O 90%", "motion": "stretches Cu–O"}, {"frequency_cm-1": 459, "symmetry": "Au", "relative_intensity": null, "raman_active": false, "kinetic_energy": "O 99%", "motion": "stretches Ta–O"}, {"frequency_cm-1": 460, "symmetry": "B2g", "relative_intensity": null, "raman_active": true, "kinetic_energy": "O 92%", "motion": "stretches Cu–O"}, {"frequency_cm-1": 474, "symmetry": "B2u (∥ b)", "relative_intensity": 41, "raman_active": false, "kinetic_energy": "O 100%", "motion": "stretches Ta–O"}, {"frequency_cm-1": 477, "symmetry": "Au", "relative_intensity": null, "raman_active": false, "kinetic_energy": "O 99%", "motion": "stretches Ta–O"}, {"frequency_cm-1": 489, "symmetry": "B2g", "relative_intensity": null, "raman_active": true, "kinetic_energy": "O 100%", "motion": "stretches Cu–O"}, {"frequency_cm-1": 501, "symmetry": "Ag", "relative_intensity": null, "raman_active": true, "kinetic_energy": "O 94%", "motion": "stretches Cu–O"}, {"frequency_cm-1": 518, "symmetry": "B3u (∥ a)", "relative_intensity": 59, "raman_active": false, "kinetic_energy": "O 97%", "motion": "stretches Ta–O"}, {"frequency_cm-1": 520, "symmetry": "B2u (∥ b)", "relative_intensity": 13, "raman_active": false, "kinetic_energy": "O 97%", "motion": "stretches Ta–O"}, {"frequency_cm-1": 523, "symmetry": "B1u (∥ c)", "relative_intensity": 33, "raman_active": false, "kinetic_energy": "O 97%", "motion": "stretches Ta–O"}, {"frequency_cm-1": 599, "symmetry": "B3g", "relative_intensity": null, "raman_active": true, "kinetic_energy": "O 100%", "motion": "stretches Ta–O"}, {"frequency_cm-1": 600, "symmetry": "B1g", "relative_intensity": null, "raman_active": true, "kinetic_energy": "O 100%", "motion": "stretches Ta–O"}, {"frequency_cm-1": 611, "symmetry": "Ag", "relative_intensity": null, "raman_active": true, "kinetic_energy": "O 100%", "motion": "stretches Ta–O"}, {"frequency_cm-1": 736, "symmetry": "B1g", "relative_intensity": null, "raman_active": true, "kinetic_energy": "O 100%", "motion": "stretches Ta–O"}, {"frequency_cm-1": 830, "symmetry": "B2g", "relative_intensity": null, "raman_active": true, "kinetic_energy": "O 100%", "motion": "stretches Ta–O"}, {"frequency_cm-1": 855, "symmetry": "B3g", "relative_intensity": null, "raman_active": true, "kinetic_energy": "O 100%", "motion": "stretches Ta–O"}]}}, "structure": {"cell": {"a": 5.602, "b": 7.701, "c": 5.2}, "sites": [["Cu", "4c", 0.07, 0.25, 0.4795], ["Ta", "4a", 0, 0, 0], ["O", "4c", 0.0209, 0.25, 0.1073], ["O", "8d", 0.2028, 0.0545, 0.6965]], "relaxed_in": "r²SCAN", "starting_structure": "a calculated one from the Open Quantum Materials Database"}, "ground_state": {"method": "r²SCAN", "program": "dft", "energy_above_hull_meV_per_atom": 102, "magnetic_order": "none"}, "notes_on_the_results": {"notes": ["The second strongest line, at 149 cm⁻¹, is 93% as strong as the strongest, so a small error could make them change places. No line or strength counts as a value, since the structure is unstable.", "The Born charges, as means over directions and each element's atoms, are 0.86 for Cu, 8.67 for Ta and −3.18 for O. A line's dipole needn't follow from the mean Born charges, since their principal values run from −6.06 to −1.66 for O.", "An imaginary frequency means that in r²SCAN the crystal would distort along that vibration. Moving the atoms along the vibration at 30i cm⁻¹ would lower the space group to P2_12_12_1.", "The remaining notes are on the crystal's structure and ground state.", "Another structure of this formula, one from the Materials Project in space group C2/m, lies 60 meV per atom below the crystal."]}, "run_times": {"this_property": ["r²SCAN DFPT Γ-point phonons, permittivity and Born charges with their ground state (20 atoms, 96 k-points, further k-points of its own for the field's response): 66 s on 16 vCPUs (AMD EPYC).", "r²SCAN DFPT Γ-point phonons with their ground state (20 atoms, 420 k-points): 4.7 min on 16 vCPUs (Intel Xeon).", "Together these used 92 vCPU-minutes."]}}